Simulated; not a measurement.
{"material": "amorphous Ti₅₅Zr₄₅ oxide", "family": "amorphous high-κ oxides", "design": {"base": "Zr", "second": "Ti", "second_percent": 55, "third": null, "third_percent": 0, "fourth": null, "fourth_percent": 0, "nitrogen": 0}, "nominal_atomic_percent": {"O": 66.67, "Ti": 18.33, "Zr": 15.0}, "method": "One cell of this glass, which learned potentials quenched from the melt and DFT then relaxed. One cell's values scatter about the glass's. Springs kept the hot anions from pairing. So fast a quench leaves more disorder than a real glass has, and the composition may really crystallise or unmix. VASP then calculated the cells in r²SCAN+rVV10 at one k-point, without spin. A cell counts as relaxed if no force is over 0.15 eV/Å. A learned potential proposes how the ions follow a strain or a field, and directions in which it slides are pinned. That can leave one cell's modulus a fifth too high. The moduli are Voigt's averages, an upper bound. Neighbours are counted within 1.32 times the cation's usual distance to its three nearest anions, and their means are over the cations. The mean bond length averages each kind of bond's median. The formation energy is from the elements' crystals and molecules, whose runs had their own cutoff and k-meshes, with no correction. The electrons' responses are plain r²SCAN's. The spectrum is of independent electrons on a finer mesh, with the empty bands raised by HSE06's shift. Tauc's line is fitted where α is 30,000 to 200,000 per cm, and no gap is given where it ends well below the cells' lowest transitions. The index is at 633 nm, from ε∞ in a finite field, with that spectrum's dispersion.", "check_against_measurements": {"summary": "Against measurements on dense films and bulk glasses of oxides and oxynitrides, this method's mean error, and its root-mean-square error in a change, were: density 1% low and 5% (45 cases); Young's modulus 18% low and 21% (29 cases); index 1% high and 3% (34 cases); dielectric constant κ 3% low and 37% (76 cases); Tauc gap 13% low and 23% (31 cases, and 1 with no value). Over amorphous materials of all sorts, they were 1% high and 2% for 50 bond lengths, and 1% high and 13% for 53 coordination numbers. No formation energy or thermal conductivity was compared.", "properties": {"density": {"bar": "met", "least_change_taken_as_resolved": "12%"}, "Young's modulus": {"bar": "missed, with an error in a change of 21% (23% among films), against a bar of 11% and 64% for predicting no change", "least_change_taken_as_resolved": "26%"}, "refractive index": {"bar": "missed, with an error in a change of 4.1% among films, against a bar of 3.5% and 19% for predicting no change", "least_change_taken_as_resolved": "7%"}, "dielectric constant κ": {"bar": "missed, with an error in a change of 37% (45% among films), against a bar of 15% and 90% for predicting no change", "least_change_taken_as_resolved": "57%"}, "Tauc gap": {"bar": "missed, with an error in a change of 23%, against a bar of 9% and 39% for predicting no change", "least_change_taken_as_resolved": "26%"}, "mean bond length": {"bar": "missed, with an error in a change of 2.7% among films, against a bar of 2% and 22% for predicting no change", "least_change_taken_as_resolved": "4%"}, "mean coordination number": {"bar": "missed, with an error in a change of 13% (15% among films), against a bar of 10% and 69% for predicting no change", "least_change_taken_as_resolved": "17%"}}}, "known_limit": "In the comparison with measurements, five of nine films with much La or Zr had a calculated κ of 1.6 to 1.8 times the measured one, though two of LaLuO₃ had a third too little. So a rise in κ that comes from adding either may not be real.", "atoms_in_the_cell": {"O": 66, "Ti": 18, "Zr": 15}, "density_g_per_cm3": 4.81, "youngs_modulus_gpa": 128.081, "mean_coordination": 6.212, "mean_bond_length_angstrom": 2.047, "formation_energy_ev_per_atom": -3.469, "static_dielectric_constant": 28.129, "refractive_index": 2.338, "tauc_gap_ev": 4.204, "bulk_modulus_gpa": 134.786, "shear_modulus_gpa": 47.734, "electronic_dielectric_constant": 5.197, "hse06_gap_between_levels_at_gamma_ev": 3.932, "failures": [], "structure_from_the_learned_potential": {"cubic_cell_side_angstrom": 10.452, "positions_angstrom": {"O": [[5.89, 7.481, 3.354], [1.206, 7.921, 7.019], [0.086, 3.943, 2.302], [4.515, 10.423, 2.736], [5.067, 9.561, 8.834], [7.731, 7.999, 5.163], [8.924, 1.303, 6.209], [1.483, 9.676, 2.181], [7.059, 0.62, 9.918], [1.137, 5.142, 5.7], [8.323, 6.765, 1.419], [2.131, 7.912, 4.397], [1.708, 1.855, 1.015], [0.666, 7.421, 1.692], [6.372, 2.056, 7.95], [5.827, 1.541, 5.105], [10.038, 6.559, 3.991], [1.918, 4.88, 3.346], [9.289, 5.49, 9.777], [9.318, 9.965, 0.46], [3.3, 0.049, 6.979], [2.725, 2.424, 3.151], [8.023, 2.156, 3.203], [9.757, 2.928, 0.002], [6.084, 5.622, 1.334], [0.398, 8.091, 9.876], [0.074, 9.357, 4.913], [1.155, 1.029, 6.421], [9.294, 1.072, 8.95], [1.646, 4.52, 0.018], [5.3, 6.668, 9.734], [1.052, 2.867, 8.111], [6.858, 0.188, 2.069], [4.033, 5.875, 5.18], [0.485, 2.807, 4.757], [6.102, 3.948, 6.264], [3.403, 7.089, 1.304], [4.782, 4.021, 9.944], [1.388, 0.341, 9.405], [2.485, 0.249, 4.258], [9.636, 9.247, 7.768], [5.41, 9.491, 5.386], [3.32, 3.087, 5.633], [0.932, 5.777, 8.248], [9.123, 3.641, 7.906], [5.531, 3.721, 3.23], [9.016, 6.671, 7.189], [8.258, 4.618, 3.039], [3.004, 7.5, 9.245], [7.314, 3.345, 0.683], [6.031, 8.529, 0.854], [3.897, 1.982, 8.264], [9.813, 1.39, 1.901], [9.159, 8.753, 2.691], [7.227, 9.957, 7.432], [7.835, 10.382, 4.268], [6.159, 6.928, 7.322], [8.239, 7.997, 9.629], [3.369, 10.084, 0.586], [6.916, 4.596, 8.707], [3.64, 4.42, 1.665], [8.935, 4.026, 5.514], [6.984, 5.679, 4.929], [3.814, 7.886, 6.69], [4.894, 1.925, 1.05], [3.556, 5.174, 8.032]], "Ti": [[8.863, 3.197, 1.907], [8.275, 9.867, 9.027], [4.709, 7.837, 8.413], [10.275, 7.464, 8.192], [2.093, 1.937, 4.931], [2.78, 0.557, 2.273], [5.944, 0.142, 3.988], [0.146, 4.387, 9.176], [0.018, 1.121, 0.077], [10.039, 2.55, 6.513], [5.395, 3.579, 1.256], [2.139, 1.337, 8.088], [0.239, 4.752, 4.209], [8.55, 0.167, 2.561], [5.234, 7.213, 1.673], [9.511, 8.081, 0.848], [1.816, 3.59, 1.704], [0.618, 8.167, 3.463]], "Zr": [[7.334, 6.151, 10.143], [5.342, 0.46, 7.132], [3.739, 4.298, 4.014], [8.712, 9.567, 5.94], [4.963, 3.666, 7.895], [8.035, 6.747, 3.497], [2.037, 9.397, 5.821], [3.447, 5.542, 10.167], [2.112, 8.495, 0.473], [5.416, 10.444, 0.555], [7.783, 5.193, 6.896], [7.844, 2.549, 9.269], [7.126, 3.446, 4.488], [2.4, 6.242, 6.73], [5.56, 7.362, 5.453]]}}, "structure_relaxed_by_dft": {"cubic_cell_side_angstrom": 10.43, "positions_angstrom": {"O": [[5.539, 7.213, 3.374], [1.248, 7.868, 6.994], [0.047, 3.86, 2.372], [4.546, 10.424, 2.784], [5.118, 9.512, 8.874], [7.502, 7.968, 4.835], [8.967, 1.163, 6.207], [1.502, 9.809, 2.119], [7.139, 0.602, 9.983], [1.083, 5.221, 5.63], [8.59, 6.5, 1.215], [2.06, 7.878, 4.379], [1.681, 1.928, 0.968], [0.697, 7.554, 1.677], [6.349, 2.005, 8.009], [5.801, 1.566, 5.203], [9.876, 6.527, 3.879], [1.857, 4.893, 3.317], [9.108, 5.774, 8.948], [9.599, 9.894, 0.241], [3.267, 10.383, 7.073], [2.717, 2.466, 3.123], [8.136, 2.152, 3.374], [9.674, 3.136, 10.427], [6.247, 5.683, 1.443], [0.384, 7.837, 9.791], [0.009, 9.326, 4.883], [1.207, 1.061, 6.456], [9.347, 1.161, 8.921], [1.535, 4.585, 0.059], [5.251, 6.687, 9.87], [1.076, 2.825, 8.253], [6.899, 0.25, 2.184], [4.033, 5.808, 5.247], [0.493, 2.78, 4.772], [6.297, 3.986, 6.413], [3.274, 7.154, 1.193], [4.706, 4.06, 9.963], [1.457, 0.194, 9.432], [2.515, 0.274, 4.285], [9.685, 9.208, 7.813], [5.377, 9.475, 5.426], [3.322, 3.144, 5.602], [1.014, 5.668, 8.177], [9.102, 3.544, 7.873], [5.517, 3.692, 3.255], [8.989, 7.037, 6.706], [8.203, 4.572, 3.058], [2.999, 7.537, 9.166], [7.24, 3.265, 0.771], [6.059, 8.513, 1.078], [3.897, 1.987, 8.234], [9.655, 1.361, 1.756], [9.036, 8.731, 2.571], [7.252, 9.891, 7.414], [7.799, 10.34, 4.431], [6.237, 6.886, 7.406], [8.085, 8.099, 9.695], [3.455, 10.107, 0.586], [6.904, 4.534, 8.795], [3.638, 4.531, 1.676], [8.977, 4.05, 5.531], [7.002, 5.64, 4.934], [3.881, 7.852, 6.691], [4.855, 1.929, 1.092], [3.634, 5.222, 8.006]], "Ti": [[8.803, 3.154, 1.936], [8.378, 9.873, 9.01], [4.72, 7.81, 8.418], [10.222, 7.305, 8.092], [2.122, 1.973, 4.912], [2.825, 0.61, 2.242], [5.919, 0.167, 4.075], [0.162, 4.268, 9.043], [0.079, 1.15, 0.038], [10.02, 2.417, 6.507], [5.354, 3.59, 1.275], [2.223, 1.228, 8.113], [0.113, 4.731, 4.235], [8.535, 0.191, 2.778], [5.089, 7.152, 1.619], [9.507, 8.056, 0.783], [1.766, 3.661, 1.722], [0.509, 8.055, 3.476]], "Zr": [[7.284, 6.205, 10.065], [5.358, 0.419, 7.167], [3.703, 4.35, 3.95], [8.648, 9.21, 5.981], [5.023, 3.688, 7.942], [7.786, 6.615, 3.258], [1.97, 9.388, 5.788], [3.3, 5.577, 10.086], [2.041, 8.637, 0.367], [5.487, 10.415, 0.64], [7.935, 5.268, 6.997], [7.818, 2.535, 9.312], [7.103, 3.468, 4.577], [2.449, 6.23, 6.668], [5.566, 7.29, 5.458]]}}, "run_times": ["melt and quench on the learned potential PET-MAD-S 1.6 (with VASP's single points, to correct its pressure), 6 runs (99 to 102 atoms): 6,409 to 12,103 s each on 4 vCPUs (AMD EPYC).", "r²SCAN+rVV10 relaxation in VASP, 6 runs (99 to 102 atoms): 828 to 2,862 s each on 16 vCPUs (AMD EPYC, Intel Xeon).", "r²SCAN response to a field in VASP, 4 runs (99 to 102 atoms): 1,087 to 2,341 s each on 16 vCPUs (AMD EPYC, Intel Xeon).", "r²SCAN+rVV10 force constants in VASP, 4 runs (99 to 102 atoms): 510 to 1,235 s each on 16 vCPUs (AMD EPYC, Intel Xeon).", "r²SCAN+rVV10 elastic constants in VASP, 6 runs (99 to 102 atoms): 1,391 to 4,184 s each on 16 vCPUs (AMD EPYC).", "HSE06 levels in VASP, 4 runs (99 to 102 atoms): 283 to 403 s each on 16 vCPUs (AMD EPYC, Intel Xeon).", "r²SCAN optical spectrum in VASP, 4 runs (99 to 102 atoms): 512 to 1,194 s each on 16 vCPUs (AMD EPYC, Intel Xeon)."]}